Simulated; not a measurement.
{"formula": "CaAgScS3", "space_group": "P2_1/m", "property": "electronic permittivity and Born charges", "method": {"name": "HSE06 perturbation theory, with the ions held, on the structure from r²SCAN", "program": "dft", "known_error": "In our tests of HSE06 on 19 crystals without moments, the electronic permittivity was typically 2% from the measured one, and at worst 35% too low."}, "notes": ["The indices and the reflectance, at normal incidence, hold well below the gap and above the vibrations, and the polarisability is by Clausius and Mossotti's relation. A single permittivity is a mean over directions, and the single index and the reflectance follow from the mean electronic permittivity. The principal indices are listed lowest first, and the birefringence is their spread.", "Tensors have x along a and y in the plane of a and b, and a Born tensor is that of the atom at its site's listed position, with a row for each direction of the field. An element's sites are numbered in the structure's order.", "The structure's stability wasn't tested in HSE06.", "The remaining notes are on the crystal's structure and ground state.", "r²SCAN puts Cu's and Ag's filled d levels too high, so such a compound's gap is typically 0.6 to 1.1 eV too narrow, and can close."], "caution": "Some of these results are doubtful; see the notes after them.", "values": {"electronic_permittivity": 6.3, "refractive_index": 2.51, "principal_refractive_indices": [2.429, 2.548, 2.553], "birefringence": 0.124, "reflectance_below_the_gap": 0.185, "electronic_polarisability_Å3_per_formula_unit": 18.8, "electronic_permittivity_tensor": [[6.14, 0, 0.29], [0, 6.52, 0], [0.29, 0, 6.25]], "born_charges_e": [{"site": "Ag", "mean": 0.67, "tensor": [[0.93, 0, 0.07], [0, 0.69, 0], [0.16, 0, 0.37]]}, {"site": "Ca", "mean": 2.83, "tensor": [[3.25, 0, -0.22], [0, 2.55, 0], [-0.28, 0, 2.7]]}, {"site": "Sc", "mean": 3.57, "tensor": [[2.46, 0, 0.64], [0, 4.41, 0], [0.62, 0, 3.84]]}, {"site": "S1", "mean": -2.27, "tensor": [[-2.37, 0, -0.24], [0, -2.9, 0], [-0.42, 0, -1.54]]}, {"site": "S2", "mean": -2.48, "tensor": [[-2.12, 0, -0.07], [0, -2.76, 0], [-0.08, 0, -2.56]]}, {"site": "S3", "mean": -2.32, "tensor": [[-2.15, 0, -0.19], [0, -2.0, 0], [0, 0, -2.81]]}]}, "structure": {"cell": {"a": 7.275, "b": 3.821, "c": 9.247, "beta": 106.5}, "sites": [["Ag", "2e", 0.112, 0.25, 0.0909], ["Ca", "2e", 0.26, 0.25, 0.7899], ["Sc", "2e", 0.6886, 0.25, 0.6536], ["S", "2e", 0.0659, 0.25, 0.3445], ["S", "2e", 0.567, 0.25, 0.3654], ["S", "2e", 0.6905, 0.25, 0.9583]], "relaxed_in": "r²SCAN", "starting_structure": "a calculated one from the Open Quantum Materials Database"}, "ground_state": {"method": "r²SCAN", "program": "dft", "energy_above_hull_meV_per_atom": 80, "magnetic_order": "none"}, "notes_on_the_results": {"notes": ["Where the gap without exact exchange is narrow or closed, as it is here, HSE06's electronic permittivity can be far off."]}, "run_times": {"this_property": ["HSE06 single point (12 atoms, 36 k-points): 9 s on 16 vCPUs (AMD EPYC).", "HSE06 DFPT permittivity and Born charges with their ground state (12 atoms, 36 k-points, 128-point k-mesh for the field's response in a reduced basis, 240-point k-mesh for the sum of the electric susceptibility, 16-point k-mesh for the exact exchange in that response): 37 min on 32 vCPUs (Intel Xeon).", "Together these used 20 vCPU-hours."]}}